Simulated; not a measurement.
{"formula": "TiTa3Nb6", "space_group": "P2_1/m", "property": "electric field gradients and quadrupole couplings", "method": {"name": "r²SCAN", "program": "dft", "known_error": "In our tests on 74 crystals, none a known magnet or with a U, 83 quadrupole couplings lay typically 10% from the measured ones, but small ones can be far off, and in four salts with nearly degenerate d orbitals Fe's Mössbauer splittings were mostly 1.6 to 3 times too large."}, "notes": ["Spin–orbit coupling is left out, which can move the gradients at and beside Ta. In our tests it moved some heavy elements' by next to nothing, and Bi's in Bi₂Se₃ by over half.", "The gradients are those of the magnetic state, whose order, uneven filling of the orbitals or slight distortion can give a site a gradient or an asymmetry that the structure's symmetry forbids. An NQR line leaves out the hyperfine field of that order, which would split it."], "caution": "Some of these results are doubtful; see the notes after them.", "structure": {"cell": {"a": 8.109, "b": 4.667, "c": 9.867, "beta": 106.13}, "sites": [["Ti", "2e", 0.0452, 0.25, 0.404], ["Ta", "2e", 0.2544, 0.25, 0.9988], ["Ta", "2e", 0.4434, 0.25, 0.5976], ["Ta", "2e", 0.6548, 0.25, 0.2021], ["Nb", "2e", 0.149, 0.25, 0.7023], ["Nb", "2e", 0.3507, 0.25, 0.3002], ["Nb", "2e", 0.5494, 0.25, 0.8972], ["Nb", "2e", 0.7485, 0.25, 0.5042], ["Nb", "2e", 0.8509, 0.25, 0.7991], ["Nb", "2e", 0.9513, 0.25, 0.0976]], "relaxed_in": "r²SCAN", "starting_structure": "a calculated one from the Alexandria database"}, "values": {"sites": null}, "ground_state": {"method": "r²SCAN", "program": "dft", "energy_above_hull_meV_per_atom": 24, "magnetic_order": "antiferromagnetic", "kind_of_order_is_decided_in_this_method": false}, "notes_on_the_results": {"notes": ["The gradients are for atoms at rest. Vzz is the tensor's principal value of largest size, in 10²¹ V/m², and η its asymmetry. C_Q is the size of eQVzz/h, for ⁹³Nb, which has spin 9/2 and Q = −320 mb (Stone, IAEA, INDC(NDS)-0833, 2021). A site's number counts its element's sites in the structure's order. None is given as a value, since a gradient at Nb didn't settle.", "At Nb1, Vzz = −0.61 at 86° to its shortest bond (to Ta) and η = 0.43, so ⁹³Nb has C_Q = 4.74 MHz and its highest NQR line at 0.778 MHz. A coarser mesh of k-points changes it by 22%.", "The gradient at Nb2 didn't settle, since its Vzz of about −0.49 changes by 0.22 on a coarser mesh of k-points.", "At Nb3, Vzz = ±1.18 and η = 0.97, so ⁹³Nb has C_Q = 9.12 MHz and its highest NQR line at 1.40 MHz. A coarser mesh of k-points changes it by 14%.", "The gradient at Nb4 didn't settle, since its Vzz of about +0.58 changes by 0.24 on a coarser mesh of k-points.", "At Nb5, Vzz = +1.29 towards a neighbouring Nb and η = 0.87, so ⁹³Nb has C_Q = 9.95 MHz and its highest NQR line at 1.55 MHz. A coarser mesh of k-points changes it by 11%.", "At Nb6, Vzz = +2.10 at 16° to its shortest bond (to Nb) and η = 0.64, so ⁹³Nb has C_Q = 16.3 MHz and its highest NQR line at 2.62 MHz. A coarser mesh of k-points changes it by 7%.", "By Löwdin's projections, Nb3's d orbitals hold 4.40 electrons, and dxy + dx²−y² − (dxz + dyz)/2 − dz² is 0.00, with z along the axis of Vzz; Nb5's d orbitals hold 4.44 electrons, and dxy + dx²−y² − (dxz + dyz)/2 − dz² is −0.03, with z along the axis of Vzz; Nb6's d orbitals hold 4.38 electrons, and dxy + dx²−y² − (dxz + dyz)/2 − dz² is +0.02, with z along the axis of Vzz. These counts move charge from anions to cations, so they compare only between sites with like neighbours, and to about 0.03 electron. A positive imbalance makes Vzz more positive, but uneven p orbitals, which aren't counted, often outweigh it.", "Vzz at other sites: Ti +0.12, Ta1 +0.44, Ta2 +3.11, Ta3 −1.28. Vzz at Ti, Ta1 and Ta3 is unsure, since it changes much with the k-points.", "At another element's site that isn't called unsure, a coarser mesh of k-points may change the gradient by up to a quarter, or by 0.04 × 10²¹ V/m² where it is small.", "The remaining notes are on the crystal's structure and ground state.", "The magnetic order is undecided, since the lowest states are too close to rank with confidence. DFT often gives a metal weak moments that the real one lacks, so this one's may not be real."]}, "run_times": {"this_property": ["r²SCAN single point with electric field gradients, 2 runs (20 atoms, spin-polarised): 5.1 min (240 k-points) and 8.4 min (540 k-points) on 16 vCPUs.", "r²SCAN single point (20 atoms, 240 k-points, spin-polarised): 7.4 min on 16 vCPUs (AMD EPYC).", "Together these used 5.6 vCPU-hours."]}}